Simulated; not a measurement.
{"formula": "TiOs", "space_group": "Pm-3m", "property": "relaxed structure and ground state", "method": {"name": "LDA", "program": "dft", "in_general": "The crystal is relaxed with density functional theory in a plane-wave PAW code, using LDA, the local density approximation, with spin. DFT starts from a learned potential's guess (PET-MAD or PET-OMat) where that lies near the starting structure, and from the starting structure too where the guess goes far. A few collinear magnetic orders are tried wherever a moment survives, and the relaxation keeps the starting symmetry unless such an order lowers it. All this is at 0 K, for perfectly ordered crystals, without zero-point energy, spin–orbit coupling, a Hubbard U or long-range dispersion forces.", "caveats": ["Its PAW files were made for PBE, and in tests two programs' LDA formation energies typically differed by 0.01 eV per atom, and by 0.02 in oxides."]}, "structure": {"cell": {"a": 3.04}, "sites": [["Ti", "1a", 0, 0, 0], ["Os", "1b", 0.5, 0.5, 0.5]], "relaxed_in": "LDA", "starting_structure": "a measured one from the Crystallography Open Database", "before_relaxation": {"space_group": "Pm-3m", "cell": {"a": 3.08}, "sites": [["Ti", "1a", 0, 0, 0], ["Os", "1b", 0.5, 0.5, 0.5]]}}, "values": {"volume_Å3_per_atom": 14.04, "density_g_per_cm3": 14.08, "formation_energy_eV_per_atom": -0.713, "band_gap_eV": 0.0, "magnetic_order": "none"}, "measured": ["Measured at an unlisted temperature: a = 3.080 Å (Russian Metallurgy, page 147, 1971; COD 1537945). The relaxed volume is 3.9% smaller."], "notes_on_the_results": {"notes": ["Relaxed TiOs: space group Pm-3m, 2 atoms in the primitive cell, 14.04 Å³ per atom, 14.08 g/cm³", "Neighbours: Ti has 8 Os at 2.63 Å and 6 Ti at 3.04 Å. Os has 8 Ti at 2.63 Å and 6 Os at 3.04 Å.", "Formation energy: −0.713 eV per atom, from ω-Ti (space group P6/mmm; LDA puts this form 24 meV per atom lower than hcp Ti) and hcp Os (space group P6_3/mmc).", "Magnetism: no moments. No lower state came from starting with parallel spins.", "Band gap (LDA): none, so it is a metal. Its electrons could fill whole bands, but these overlap the next by at least 1.68 eV. The density of states at the Fermi level, averaged over about 0.1 eV, is 0.20 per eV per atom."]}, "run_times": {"this_calculation": ["LDA single point, 4 runs (2 atoms): from 4 s (2,048 k-points, spin-polarised, light settings) to 5 s (2,048 k-points, light settings) on 4 vCPUs (Intel Xeon), summing to 19 s.", "LDA relaxation, 2 runs (2 atoms): 6 s (3,456 k-points, 5 steps) and 11 s (8,788 k-points, 4 steps) on 4 vCPUs (Intel Xeon).", "LDA single point with band energies (2 atoms, 1,458 k-points, bands at 248 k-points): 5 s on 4 vCPUs (Intel Xeon).", "Together these used 2.7 vCPU-minutes."]}}